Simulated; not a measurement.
{"series": "Guests in Nb₄N₃, on the Nb site", "what_changes": "the guest", "about": "These values are gathered from the members' own records, and the series may have further members that aren't given here. A pair of members is compared in the methods that have both. The methods disagree on it if two put it in opposite orders, each by more than any stated margin, and it's otherwise too close to tell if one is within that margin. Signs are counted likewise. A percentage is null where the mean size is within the margin. Agreement between methods doesn't show that they're right.", "quantities": [{"quantity": "the solution energy from the guest's element, with the replaced atom going to its own pure element, in eV", "methods_and_checks": ["Calculated in the DFT code at 0 K, at r²SCAN's structures, which began from a learned potential's search. The other methods are single points. These solution energies haven't been checked against measurements."], "members": [{"member": "Li", "r²SCAN": 0.07, "PBEsol": 0.41, "RPBE": 0.0, "optB86b-vdW": 0.27}, {"member": "Be", "r²SCAN": 1.65, "PBEsol": 1.79, "RPBE": 1.43, "optB86b-vdW": 1.68}, {"member": "Na", "r²SCAN": 1.29, "PBEsol": 1.83, "RPBE": 1.49, "optB86b-vdW": 1.58}, {"member": "Mg", "r²SCAN": 0.19, "PBEsol": 0.5, "RPBE": 0.25, "optB86b-vdW": 0.34}, {"member": "Al", "r²SCAN": 0.86, "PBEsol": 0.96, "RPBE": 0.83, "optB86b-vdW": 0.87}, {"member": "Si", "r²SCAN": 3.12, "PBEsol": 2.88, "RPBE": 2.9, "optB86b-vdW": 2.98}, {"member": "K", "r²SCAN": 4.07, "PBEsol": 4.43, "RPBE": 4.38, "optB86b-vdW": 4.09}, {"member": "Ca", "r²SCAN": 0.32, "PBEsol": 0.56, "RPBE": 0.54, "optB86b-vdW": 0.33}, {"member": "Sc", "r²SCAN": -1.72, "PBEsol": -1.52, "RPBE": -1.51, "optB86b-vdW": -1.61}, {"member": "Ti", "r²SCAN": -1.22, "PBEsol": -1.15, "RPBE": -1.12, "optB86b-vdW": -1.16}, {"member": "V", "r²SCAN": 0.13, "PBEsol": 0.31, "RPBE": 0.24, "optB86b-vdW": 0.28}, {"member": "Cr", "r²SCAN": 1.2, "PBEsol": 1.62, "RPBE": 1.34, "optB86b-vdW": 1.51}, {"member": "Mn", "r²SCAN": 1.23, "PBEsol": 2.04, "RPBE": 1.51, "optB86b-vdW": 1.84}, {"member": "Fe", "r²SCAN": 1.97, "PBEsol": 2.39, "RPBE": 1.95, "optB86b-vdW": 2.23}, {"member": "Co", "r²SCAN": 2.13, "PBEsol": 2.81, "RPBE": 2.31, "optB86b-vdW": 2.62}, {"member": "Ni", "r²SCAN": 2.36, "PBEsol": 2.63, "RPBE": 2.36, "optB86b-vdW": 2.56}, {"member": "Cu", "r²SCAN": 2.38, "PBEsol": 2.69, "RPBE": 2.24, "optB86b-vdW": 2.51}, {"member": "Zn", "r²SCAN": 2.17, "PBEsol": 2.44, "RPBE": 2.12, "optB86b-vdW": 2.3}, {"member": "Ga", "r²SCAN": 2.69, "PBEsol": 2.75, "RPBE": 2.53, "optB86b-vdW": 2.68}, {"member": "Ge", "r²SCAN": 3.02, "PBEsol": 3.12, "RPBE": 2.75, "optB86b-vdW": 3.01}, {"member": "Y", "r²SCAN": -0.5, "PBEsol": -0.31, "RPBE": -0.37, "optB86b-vdW": -0.46}, {"member": "Zr", "r²SCAN": -1.14, "PBEsol": -1.05, "RPBE": -1.05, "optB86b-vdW": -1.09}, {"member": "Mo", "r²SCAN": 1.18, "PBEsol": 1.01, "RPBE": 1.05, "optB86b-vdW": 1.03}, {"member": "Ru", "r²SCAN": 2.36, "PBEsol": 2.33, "RPBE": 2.24, "optB86b-vdW": 2.31}, {"member": "Pd", "r²SCAN": 2.47, "PBEsol": 2.85, "RPBE": 2.38, "optB86b-vdW": 2.66}, {"member": "Ag", "r²SCAN": 3.33, "PBEsol": 3.64, "RPBE": 3.28, "optB86b-vdW": 3.47}, {"member": "Cd", "r²SCAN": 3.25, "PBEsol": 3.57, "RPBE": 3.32, "optB86b-vdW": 3.42}, {"member": "In", "r²SCAN": 3.47, "PBEsol": 3.73, "RPBE": 3.59, "optB86b-vdW": 3.66}, {"member": "Sn", "r²SCAN": 4.33, "PBEsol": 4.33, "RPBE": 4.19, "optB86b-vdW": 4.3}, {"member": "Sb", "r²SCAN": 4.96, "PBEsol": 4.92, "RPBE": 4.6, "optB86b-vdW": 4.81}, {"member": "La", "r²SCAN": 1.76, "PBEsol": 1.87, "RPBE": 1.66, "optB86b-vdW": 1.69}, {"member": "Hf", "r²SCAN": -1.14, "PBEsol": -1.02, "RPBE": -0.99, "optB86b-vdW": -1.05}, {"member": "Ta", "r²SCAN": 0.06, "PBEsol": 0.08, "RPBE": 0.09, "optB86b-vdW": 0.08}, {"member": "W", "r²SCAN": 1.5, "PBEsol": 1.31, "RPBE": 1.36, "optB86b-vdW": 1.33}, {"member": "Re", "r²SCAN": 2.24, "PBEsol": 2.05, "RPBE": 2.09, "optB86b-vdW": 2.08}, {"member": "Os", "r²SCAN": 3.07, "PBEsol": 2.93, "RPBE": 2.89, "optB86b-vdW": 2.92}, {"member": "Ir", "r²SCAN": 3.19, "PBEsol": 3.18, "RPBE": 3.07, "optB86b-vdW": 3.14}, {"member": "Pt", "r²SCAN": 2.83, "PBEsol": 3.3, "RPBE": 2.71, "optB86b-vdW": 3.03}, {"member": "Au", "r²SCAN": 3.62, "PBEsol": 3.93, "RPBE": 3.47, "optB86b-vdW": 3.72}, {"member": "Bi", "r²SCAN": 5.99, "PBEsol": 5.89, "RPBE": 5.62, "optB86b-vdW": 5.76}], "agreement": {"margin": 0.05, "PBEsol against r²SCAN": {"on_each_member's_sign": {"agree": 40, "disagree": 0}, "on_each_pair's_order": {"agree": 739, "disagree": 23, "too_close_to_tell": 18}, "mean_difference": 0.182, "mean_absolute_difference_as_percent_of_the_mean_size": 11.0, "mean_absolute_difference_in_changes_between_members_as_percent_of_their_mean_size": 13.4}, "RPBE against r²SCAN": {"on_each_member's_sign": {"agree": 39, "disagree": 0, "too_close_to_tell": 1}, "on_each_pair's_order": {"agree": 752, "disagree": 9, "too_close_to_tell": 19}, "mean_difference": -0.025, "mean_absolute_difference_as_percent_of_the_mean_size": 6.7, "mean_absolute_difference_in_changes_between_members_as_percent_of_their_mean_size": 9.7}, "optB86b-vdW against r²SCAN": {"on_each_member's_sign": {"agree": 40, "disagree": 0}, "on_each_pair's_order": {"agree": 745, "disagree": 13, "too_close_to_tell": 22}, "mean_difference": 0.0745, "mean_absolute_difference_as_percent_of_the_mean_size": 6.6, "mean_absolute_difference_in_changes_between_members_as_percent_of_their_mean_size": 9.7}}}, {"quantity": "the migration barrier of the guest and a vacancy as a pair, along the easiest direction, in eV", "methods_and_checks": ["Calculated in the DFT code at 0 K, at r²SCAN's structures, which began from a learned potential's search. The other methods are single points. In compounds, activation energies were on average 51% off the measured ones, and 9 of 10 were too high. That misses our mark for the values."], "members": [{"member": "Li", "r²SCAN": 3.58, "PBEsol": 3.44, "RPBE": 3.29, "optB86b-vdW": 3.38}, {"member": "Be", "r²SCAN": 3.49, "PBEsol": 3.3, "RPBE": 3.23, "optB86b-vdW": 3.23}, {"member": "Na", "r²SCAN": 3.65, "PBEsol": 3.51, "RPBE": 3.37, "optB86b-vdW": 3.43}, {"member": "Mg", "r²SCAN": 3.64, "PBEsol": 3.5, "RPBE": 3.37, "optB86b-vdW": 3.42}, {"member": "Al", "r²SCAN": 3.53, "PBEsol": 3.4, "RPBE": 3.29, "optB86b-vdW": 3.33}, {"member": "Si", "note": "Its own record lists a doubt.", "r²SCAN": 3.18, "PBEsol": 3.38, "RPBE": 3.1, "optB86b-vdW": 3.36}, {"member": "K", "note": "Its own record lists a doubt.", "r²SCAN": 3.62, "PBEsol": 3.8, "RPBE": 3.52, "optB86b-vdW": 3.62}, {"member": "Ca", "r²SCAN": 3.55, "PBEsol": 3.45, "RPBE": 3.29, "optB86b-vdW": 3.38}, {"member": "Sc", "r²SCAN": 3.77, "PBEsol": 3.77, "RPBE": 3.42, "optB86b-vdW": 3.72}, {"member": "Ti", "r²SCAN": 3.55, "PBEsol": 3.61, "RPBE": 3.24, "optB86b-vdW": 3.53}, {"member": "V", "r²SCAN": 3.36, "PBEsol": 3.17, "RPBE": 3.03, "optB86b-vdW": 3.1}, {"member": "Cr", "r²SCAN": 3.43, "PBEsol": 3.13, "RPBE": 3.13, "optB86b-vdW": 3.09}, {"member": "Mn", "note": "Its own record lists a doubt.", "r²SCAN": 3.49, "PBEsol": 3.27, "RPBE": 3.05, "optB86b-vdW": 3.17}, {"member": "Fe", "r²SCAN": 3.44, "PBEsol": 3.16, "RPBE": 3.07, "optB86b-vdW": 3.1}, {"member": "Co", "note": "Its own record lists a doubt.", "r²SCAN": 3.49, "PBEsol": 2.83, "RPBE": 2.96, "optB86b-vdW": 2.9}, {"member": "Ni", "note": "Its own record lists a doubt.", "r²SCAN": 3.59, "PBEsol": 3.31, "RPBE": 3.28, "optB86b-vdW": 3.38}, {"member": "Cu", "r²SCAN": 3.66, "PBEsol": 3.37, "RPBE": 3.31, "optB86b-vdW": 3.38}, {"member": "Zn", "r²SCAN": 3.71, "PBEsol": 3.43, "RPBE": 3.36, "optB86b-vdW": 3.43}, {"member": "Ga", "r²SCAN": 3.6, "PBEsol": 3.62, "RPBE": 3.37, "optB86b-vdW": 3.56}, {"member": "Ge", "r²SCAN": 3.63, "PBEsol": 3.31, "RPBE": 3.26, "optB86b-vdW": 3.37}, {"member": "Y", "r²SCAN": 3.91, "PBEsol": 3.93, "RPBE": 3.59, "optB86b-vdW": 3.87}, {"member": "Zr", "r²SCAN": 4.07, "PBEsol": 3.89, "RPBE": 3.76, "optB86b-vdW": 3.86}, {"member": "Nb (the host's own)", "r²SCAN": 3.21, "PBEsol": 3.15, "RPBE": 3.0, "optB86b-vdW": 3.06}, {"member": "Mo", "r²SCAN": 3.55, "PBEsol": 3.53, "RPBE": 3.39, "optB86b-vdW": 3.45}, {"member": "Ru", "r²SCAN": 3.25, "PBEsol": 3.2, "RPBE": 3.03, "optB86b-vdW": 3.11}, {"member": "Pd", "r²SCAN": 3.75, "PBEsol": 3.42, "RPBE": 3.35, "optB86b-vdW": 3.43}, {"member": "Ag", "note": "Its own record lists a doubt.", "r²SCAN": 3.54, "PBEsol": 2.99, "RPBE": 3.14, "optB86b-vdW": 3.09}, {"member": "Cd", "r²SCAN": 3.79, "PBEsol": 3.53, "RPBE": 3.46, "optB86b-vdW": 3.51}, {"member": "In", "note": "Its own record lists a doubt.", "r²SCAN": 3.7, "PBEsol": 3.79, "RPBE": 3.64, "optB86b-vdW": 3.76}, {"member": "Sn", "note": "Its own record lists a doubt.", "r²SCAN": 4.13, "PBEsol": 4.27, "RPBE": 3.98, "optB86b-vdW": 4.14}, {"member": "Sb", "note": "Its own record lists a doubt.", "r²SCAN": 4.71, "PBEsol": 4.57, "RPBE": 4.19, "optB86b-vdW": 4.56}, {"member": "La", "r²SCAN": 3.34, "PBEsol": 3.41, "RPBE": 3.09, "optB86b-vdW": 3.26}, {"member": "Hf", "r²SCAN": 4.05, "PBEsol": 3.91, "RPBE": 3.76, "optB86b-vdW": 3.84}, {"member": "Ta", "r²SCAN": 3.6, "PBEsol": 3.45, "RPBE": 3.31, "optB86b-vdW": 3.38}, {"member": "W", "r²SCAN": 3.78, "PBEsol": 3.76, "RPBE": 3.57, "optB86b-vdW": 3.64}, {"member": "Re", "r²SCAN": 3.75, "PBEsol": 3.62, "RPBE": 3.49, "optB86b-vdW": 3.58}, {"member": "Os", "r²SCAN": 3.3, "PBEsol": 3.31, "RPBE": 3.12, "optB86b-vdW": 3.19}, {"member": "Ir", "note": "Its own record lists a doubt.", "r²SCAN": 3.74, "PBEsol": 3.73, "RPBE": 3.62, "optB86b-vdW": 3.65}, {"member": "Pt", "r²SCAN": 3.85, "PBEsol": 3.16, "RPBE": 3.43, "optB86b-vdW": 3.31}, {"member": "Au", "note": "Its own record lists a doubt.", "r²SCAN": 4.17, "PBEsol": 3.75, "RPBE": 3.73, "optB86b-vdW": 3.78}, {"member": "Bi", "note": "Its own record lists a doubt.", "r²SCAN": 5.22, "PBEsol": 4.96, "RPBE": 4.72, "optB86b-vdW": 5.0}], "agreement": {"margin": 0.05, "PBEsol against r²SCAN": {"on_each_member's_sign": {"agree": 41, "disagree": 0}, "on_each_pair's_order": {"agree": 564, "disagree": 94, "too_close_to_tell": 162}, "mean_difference": -0.153, "mean_absolute_difference_as_percent_of_the_mean_size": 5.2, "mean_absolute_difference_in_changes_between_members_as_percent_of_their_mean_size": 60.6}, "RPBE against r²SCAN": {"on_each_member's_sign": {"agree": 41, "disagree": 0}, "on_each_pair's_order": {"agree": 633, "disagree": 26, "too_close_to_tell": 161}, "mean_difference": -0.294, "mean_absolute_difference_as_percent_of_the_mean_size": 8.0, "mean_absolute_difference_in_changes_between_members_as_percent_of_their_mean_size": 34.8}, "optB86b-vdW against r²SCAN": {"on_each_member's_sign": {"agree": 41, "disagree": 0}, "on_each_pair's_order": {"agree": 590, "disagree": 63, "too_close_to_tell": 167}, "mean_difference": -0.196, "mean_absolute_difference_as_percent_of_the_mean_size": 5.6, "mean_absolute_difference_in_changes_between_members_as_percent_of_their_mean_size": 45.9}}}, {"quantity": "the activation energy at a fixed concentration of vacancies, in eV", "methods_and_checks": ["Calculated in the DFT code at 0 K, at r²SCAN's structures, which began from a learned potential's search. The other methods are single points. In compounds, activation energies were on average 51% off the measured ones, and 9 of 10 were too high. That misses our mark for the values."], "members": [{"member": "Li", "r²SCAN": 3.57, "PBEsol": 3.46, "RPBE": 3.31, "optB86b-vdW": 3.4}, {"member": "Be", "r²SCAN": 3.16, "PBEsol": 3.15, "RPBE": 2.99, "optB86b-vdW": 3.02}, {"member": "Na", "r²SCAN": 3.62, "PBEsol": 3.54, "RPBE": 3.38, "optB86b-vdW": 3.45}, {"member": "Mg", "r²SCAN": 3.5, "PBEsol": 3.43, "RPBE": 3.28, "optB86b-vdW": 3.35}, {"member": "Al", "r²SCAN": 3.34, "PBEsol": 3.26, "RPBE": 3.13, "optB86b-vdW": 3.18}, {"member": "Si", "note": "Its own record lists a doubt.", "r²SCAN": 2.58, "PBEsol": 2.8, "RPBE": 2.41, "optB86b-vdW": 2.72}, {"member": "K", "note": "Its own record lists a doubt.", "r²SCAN": 3.52, "PBEsol": 3.46, "RPBE": 3.26, "optB86b-vdW": 3.38}, {"member": "Ca", "r²SCAN": 3.47, "PBEsol": 3.42, "RPBE": 3.24, "optB86b-vdW": 3.34}, {"member": "Sc", "r²SCAN": 3.68, "PBEsol": 3.71, "RPBE": 3.35, "optB86b-vdW": 3.65}, {"member": "Ti", "r²SCAN": 3.54, "PBEsol": 3.61, "RPBE": 3.24, "optB86b-vdW": 3.53}, {"member": "V", "r²SCAN": 3.32, "PBEsol": 3.19, "RPBE": 3.05, "optB86b-vdW": 3.12}, {"member": "Cr", "r²SCAN": 3.31, "PBEsol": 3.05, "RPBE": 3.04, "optB86b-vdW": 3.0}, {"member": "Mn", "note": "Its own record lists a doubt.", "r²SCAN": 3.4, "PBEsol": 3.2, "RPBE": 3.04, "optB86b-vdW": 3.11}, {"member": "Fe", "r²SCAN": 3.34, "PBEsol": 3.15, "RPBE": 3.02, "optB86b-vdW": 3.07}, {"member": "Co", "note": "Its own record lists a doubt.", "r²SCAN": 3.32, "PBEsol": 2.79, "RPBE": 2.86, "optB86b-vdW": 2.83}, {"member": "Ni", "note": "Its own record lists a doubt.", "r²SCAN": 3.2, "PBEsol": 3.04, "RPBE": 2.73, "optB86b-vdW": 2.95}, {"member": "Cu", "r²SCAN": 3.36, "PBEsol": 3.22, "RPBE": 3.07, "optB86b-vdW": 3.18}, {"member": "Zn", "r²SCAN": 3.41, "PBEsol": 3.28, "RPBE": 3.14, "optB86b-vdW": 3.23}, {"member": "Ga", "r²SCAN": 3.3, "PBEsol": 3.21, "RPBE": 3.01, "optB86b-vdW": 3.17}, {"member": "Ge", "r²SCAN": 3.2, "PBEsol": 3.09, "RPBE": 2.94, "optB86b-vdW": 3.07}, {"member": "Y", "r²SCAN": 3.83, "PBEsol": 3.86, "RPBE": 3.52, "optB86b-vdW": 3.81}, {"member": "Zr", "r²SCAN": 4.02, "PBEsol": 3.83, "RPBE": 3.71, "optB86b-vdW": 3.81}, {"member": "Mo", "r²SCAN": 3.53, "PBEsol": 3.54, "RPBE": 3.39, "optB86b-vdW": 3.45}, {"member": "Ru", "r²SCAN": 3.13, "PBEsol": 3.1, "RPBE": 2.93, "optB86b-vdW": 3.01}, {"member": "Pd", "r²SCAN": 3.25, "PBEsol": 3.09, "RPBE": 2.96, "optB86b-vdW": 3.07}, {"member": "Ag", "note": "Its own record lists a doubt.", "r²SCAN": 3.07, "PBEsol": 2.67, "RPBE": 2.74, "optB86b-vdW": 2.73}, {"member": "Cd", "r²SCAN": 3.38, "PBEsol": 3.26, "RPBE": 3.12, "optB86b-vdW": 3.2}, {"member": "In", "note": "Its own record lists a doubt.", "r²SCAN": 3.11, "PBEsol": 3.07, "RPBE": 2.94, "optB86b-vdW": 3.0}, {"member": "Sn", "note": "Its own record lists a doubt.", "r²SCAN": 3.01, "PBEsol": 2.96, "RPBE": 2.83, "optB86b-vdW": 2.88}, {"member": "Sb", "note": "Its own record lists a doubt.", "r²SCAN": 2.96, "PBEsol": 2.89, "RPBE": 2.73, "optB86b-vdW": 2.88}, {"member": "La", "r²SCAN": 3.23, "PBEsol": 3.18, "RPBE": 3.0, "optB86b-vdW": 3.11}, {"member": "Hf", "r²SCAN": 3.96, "PBEsol": 3.82, "RPBE": 3.68, "optB86b-vdW": 3.76}, {"member": "Ta", "r²SCAN": 3.52, "PBEsol": 3.37, "RPBE": 3.24, "optB86b-vdW": 3.3}, {"member": "W", "r²SCAN": 3.66, "PBEsol": 3.64, "RPBE": 3.45, "optB86b-vdW": 3.52}, {"member": "Re", "r²SCAN": 3.55, "PBEsol": 3.47, "RPBE": 3.32, "optB86b-vdW": 3.42}, {"member": "Os", "r²SCAN": 3.06, "PBEsol": 3.08, "RPBE": 2.9, "optB86b-vdW": 2.97}, {"member": "Ir", "note": "Its own record lists a doubt.", "r²SCAN": 3.09, "PBEsol": 3.07, "RPBE": 2.91, "optB86b-vdW": 2.98}, {"member": "Pt", "r²SCAN": 3.07, "PBEsol": 2.58, "RPBE": 2.79, "optB86b-vdW": 2.7}, {"member": "Au", "note": "Its own record lists a doubt.", "r²SCAN": 3.23, "PBEsol": 3.08, "RPBE": 2.95, "optB86b-vdW": 3.05}, {"member": "Bi", "note": "Its own record lists a doubt.", "r²SCAN": 3.17, "PBEsol": 2.92, "RPBE": 2.94, "optB86b-vdW": 3.0}], "agreement": {"margin": 0.05, "PBEsol against r²SCAN": {"on_each_member's_sign": {"agree": 40, "disagree": 0}, "on_each_pair's_order": {"agree": 613, "disagree": 29, "too_close_to_tell": 138}, "mean_difference": -0.111, "mean_absolute_difference_as_percent_of_the_mean_size": 3.9, "mean_absolute_difference_in_changes_between_members_as_percent_of_their_mean_size": 46.5}, "RPBE against r²SCAN": {"on_each_member's_sign": {"agree": 40, "disagree": 0}, "on_each_pair's_order": {"agree": 628, "disagree": 16, "too_close_to_tell": 136}, "mean_difference": -0.261, "mean_absolute_difference_as_percent_of_the_mean_size": 7.8, "mean_absolute_difference_in_changes_between_members_as_percent_of_their_mean_size": 24.8}, "optB86b-vdW against r²SCAN": {"on_each_member's_sign": {"agree": 40, "disagree": 0}, "on_each_pair's_order": {"agree": 622, "disagree": 22, "too_close_to_tell": 136}, "mean_difference": -0.164, "mean_absolute_difference_as_percent_of_the_mean_size": 5.1, "mean_absolute_difference_in_changes_between_members_as_percent_of_their_mean_size": 35.8}}}, {"quantity": "the binding energy of the lowest pair of the guest and a vacancy, positive where they attract, in eV", "methods_and_checks": ["Calculated in the DFT code at 0 K, at r²SCAN's structures, which began from a learned potential's search. The other methods are single points. In compounds, activation energies were on average 51% off the measured ones, and 9 of 10 were too high. That misses our mark for the values."], "members": [{"member": "Li", "r²SCAN": 0.01, "PBEsol": -0.03, "RPBE": -0.02, "optB86b-vdW": -0.02}, {"member": "Be", "r²SCAN": 0.33, "PBEsol": 0.14, "RPBE": 0.25, "optB86b-vdW": 0.22}, {"member": "Na", "r²SCAN": 0.03, "PBEsol": -0.03, "RPBE": -0.01, "optB86b-vdW": -0.02}, {"member": "Mg", "r²SCAN": 0.14, "PBEsol": 0.07, "RPBE": 0.09, "optB86b-vdW": 0.08}, {"member": "Al", "r²SCAN": 0.19, "PBEsol": 0.15, "RPBE": 0.16, "optB86b-vdW": 0.15}, {"member": "Si", "note": "Its own record lists a doubt.", "r²SCAN": 0.6, "PBEsol": 0.58, "RPBE": 0.69, "optB86b-vdW": 0.64}, {"member": "K", "note": "Its own record lists a doubt.", "r²SCAN": 0.1, "PBEsol": 0.34, "RPBE": 0.26, "optB86b-vdW": 0.24}, {"member": "Ca", "r²SCAN": 0.07, "PBEsol": 0.03, "RPBE": 0.05, "optB86b-vdW": 0.04}, {"member": "Sc", "r²SCAN": 0.09, "PBEsol": 0.06, "RPBE": 0.07, "optB86b-vdW": 0.06}, {"member": "Ti", "r²SCAN": 0.01, "PBEsol": 0.0, "RPBE": 0.0, "optB86b-vdW": 0.0}, {"member": "V", "r²SCAN": 0.05, "PBEsol": -0.02, "RPBE": -0.02, "optB86b-vdW": -0.02}, {"member": "Cr", "r²SCAN": 0.12, "PBEsol": 0.08, "RPBE": 0.08, "optB86b-vdW": 0.09}, {"member": "Mn", "note": "Its own record lists a doubt.", "r²SCAN": 0.09, "PBEsol": 0.08, "RPBE": 0.02, "optB86b-vdW": 0.06}, {"member": "Fe", "r²SCAN": 0.1, "PBEsol": 0.01, "RPBE": 0.05, "optB86b-vdW": 0.03}, {"member": "Co", "note": "Its own record lists a doubt.", "r²SCAN": 0.17, "PBEsol": 0.04, "RPBE": 0.11, "optB86b-vdW": 0.07}, {"member": "Ni", "note": "Its own record lists a doubt.", "r²SCAN": 0.39, "PBEsol": 0.26, "RPBE": 0.55, "optB86b-vdW": 0.43}, {"member": "Cu", "r²SCAN": 0.3, "PBEsol": 0.15, "RPBE": 0.23, "optB86b-vdW": 0.19}, {"member": "Zn", "r²SCAN": 0.3, "PBEsol": 0.15, "RPBE": 0.23, "optB86b-vdW": 0.2}, {"member": "Ga", "r²SCAN": 0.3, "PBEsol": 0.41, "RPBE": 0.37, "optB86b-vdW": 0.39}, {"member": "Ge", "r²SCAN": 0.43, "PBEsol": 0.22, "RPBE": 0.32, "optB86b-vdW": 0.3}, {"member": "Y", "r²SCAN": 0.08, "PBEsol": 0.07, "RPBE": 0.07, "optB86b-vdW": 0.06}, {"member": "Zr", "r²SCAN": 0.05, "PBEsol": 0.06, "RPBE": 0.05, "optB86b-vdW": 0.05}, {"member": "Mo", "r²SCAN": 0.02, "PBEsol": -0.01, "RPBE": 0.0, "optB86b-vdW": 0.0}, {"member": "Ru", "r²SCAN": 0.11, "PBEsol": 0.1, "RPBE": 0.1, "optB86b-vdW": 0.1}, {"member": "Pd", "r²SCAN": 0.5, "PBEsol": 0.33, "RPBE": 0.4, "optB86b-vdW": 0.36}, {"member": "Ag", "note": "Its own record lists a doubt.", "r²SCAN": 0.47, "PBEsol": 0.32, "RPBE": 0.4, "optB86b-vdW": 0.35}, {"member": "Cd", "r²SCAN": 0.41, "PBEsol": 0.27, "RPBE": 0.34, "optB86b-vdW": 0.31}, {"member": "In", "note": "Its own record lists a doubt.", "r²SCAN": 0.58, "PBEsol": 0.71, "RPBE": 0.69, "optB86b-vdW": 0.77}, {"member": "Sn", "note": "Its own record lists a doubt.", "r²SCAN": 1.12, "PBEsol": 1.32, "RPBE": 1.15, "optB86b-vdW": 1.26}, {"member": "Sb", "note": "Its own record lists a doubt.", "r²SCAN": 1.75, "PBEsol": 1.68, "RPBE": 1.46, "optB86b-vdW": 1.68}, {"member": "La", "r²SCAN": 0.11, "PBEsol": 0.23, "RPBE": 0.09, "optB86b-vdW": 0.15}, {"member": "Hf", "r²SCAN": 0.08, "PBEsol": 0.09, "RPBE": 0.09, "optB86b-vdW": 0.08}, {"member": "Ta", "r²SCAN": 0.07, "PBEsol": 0.08, "RPBE": 0.08, "optB86b-vdW": 0.08}, {"member": "W", "r²SCAN": 0.13, "PBEsol": 0.12, "RPBE": 0.12, "optB86b-vdW": 0.12}, {"member": "Re", "r²SCAN": 0.2, "PBEsol": 0.15, "RPBE": 0.16, "optB86b-vdW": 0.16}, {"member": "Os", "r²SCAN": 0.24, "PBEsol": 0.23, "RPBE": 0.22, "optB86b-vdW": 0.22}, {"member": "Ir", "note": "Its own record lists a doubt.", "r²SCAN": 0.65, "PBEsol": 0.66, "RPBE": 0.71, "optB86b-vdW": 0.68}, {"member": "Pt", "r²SCAN": 0.78, "PBEsol": 0.58, "RPBE": 0.64, "optB86b-vdW": 0.61}, {"member": "Au", "note": "Its own record lists a doubt.", "r²SCAN": 0.94, "RPBE": 0.78}, {"member": "Bi", "note": "Its own record lists a doubt.", "r²SCAN": 2.05, "PBEsol": 2.04, "RPBE": 1.78, "optB86b-vdW": 2.01}]}]}